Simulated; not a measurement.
{"formula": "Sn4As3", "space_group": "R-3m", "property": "relaxed structure and ground state", "method": {"name": "r²SCAN", "program": "dft", "spin_orbit_shift_from": {"band gap": "r²SCAN+SOC", "formation energy": "r²SCAN+SOC"}, "in_general": "The crystal is relaxed with density functional theory in a plane-wave PAW code, using r²SCAN, a meta-GGA functional, with spin. DFT starts from a learned potential's guess (PET-MAD or PET-OMat) where that lies near the starting structure, and from the starting structure too where the guess goes far. A few collinear magnetic orders are tried wherever a moment survives, and the relaxation keeps the starting symmetry unless such an order lowers it. All this is at 0 K, for perfectly ordered crystals, without zero-point energy, spin–orbit coupling, a Hubbard U or long-range dispersion forces.", "caveats": ["Grey tin, the reference for Sn, really lies about 0.02 eV per atom below white tin, the metal (Mehl et al., arXiv:2010.07168), and r²SCAN makes that 0.13. So a metal's formation energy can be about 0.1 eV too high for each Sn atom, as our fit to measured intermetallics also finds, with a wide scatter. That changes its energy above competing phases only as far as elemental Sn is one of those competing phases."]}, "notes": ["Grey tin, the reference for Sn, really lies about 0.02 eV per atom below white tin, the metal (Mehl et al., arXiv:2010.07168), and r²SCAN makes that 0.13. So a metal's formation energy can be about 0.1 eV too high for each Sn atom, as our fit to measured intermetallics also finds, with a wide scatter. That changes its energy above competing phases only as far as elemental Sn is one of those competing phases."], "structure": {"cell": {"a": 4.111, "c": 36.438}, "sites": [["Sn", "6c", 0, 0, 0.1352], ["Sn", "6c", 0, 0, 0.2893], ["As", "3a", 0, 0, 0], ["As", "6c", 0, 0, 0.4299]], "relaxed_in": "r²SCAN", "starting_structure": "a calculated one from the Materials Project", "before_relaxation": {"space_group": "R-3m", "cell": {"a": 4.113, "c": 36.492}, "sites": [["Sn", "6c", 0, 0, 0.1352], ["Sn", "6c", 0, 0, 0.2891], ["As", "3a", 0, 0, 0], ["As", "6c", 0, 0, 0.43]]}}, "values": {"volume_Å3_per_atom": 25.4, "density_g_per_cm3": 6.53, "formation_energy_eV_per_atom": -0.052, "cohesive_energy_eV_per_atom": 3.15, "band_gap_eV": 0.0, "formation_energy_with_spin_orbit_eV_per_atom": -0.046, "band_gap_with_spin_orbit_eV": 0.0, "magnetic_order": "none"}, "measured": ["Measured at an unlisted temperature: a = 4.083 Å and c = 36.002 Å (Philosophical Magazine, Serie 7 20, 913, 1935; COD 1010003). Cells that old were often given in kX units, and so may be 0.2% too short. The relaxed volume is 2.6% larger. Only the cell is compared, since that entry's coordinates are uncertain."], "notes_on_the_results": {"notes": ["Relaxed Sn₄As₃: space group R-3m, 7 atoms in the primitive cell, 25.40 Å³ per atom, 6.53 g/cm³", "Neighbours: Sn1 has 3 As at 2.76 Å and 3 Sn at 3.30 Å. Sn2 has 6 As (3 at 2.87 and 3 at 3.05 Å) [SnAs₆ octahedron, angles 85 to 92°]. As1 has 6 Sn at 2.87 Å. As2 has 6 Sn (3 at 2.76 and 3 at 3.05 Å).", "Formation energy: −0.052 eV per atom, from grey Sn (space group Fd-3m) and black As (space group Cmce, not its usual form).", "Magnetism: no moments survive from a start with parallel spins.", "Band gap (r²SCAN): none, so it is a metal. The density of states at the Fermi level, averaged over about 0.1 eV, is 0.28 per eV per atom.", "In r²SCAN it is a metal with spin–orbit coupling and without it. The coupling hardly changes the density of states at the Fermi level.", "In r²SCAN the coupling raises the formation energy by 0.006 eV per atom, to −0.046."]}, "run_times": {"this_calculation": ["The learned potential PET-MAD, first guess at the structure, which DFT may not use (7 atoms): 8 s on 4 vCPUs (AMD EPYC).", "r²SCAN single point, 3 runs (7 atoms): from 4 s (196 k-points, light settings) to 7 s (64 k-points, spin-polarised) on 4 vCPUs, summing to 16 s.", "r²SCAN relaxation, 2 runs (7 atoms, 5 steps): 23 s (675 k-points) and 50 s (256 k-points) on 4 vCPUs.", "r²SCAN single point with band energies (7 atoms, 338 k-points, bands at 144 k-points): 12 s on 4 vCPUs (AMD EPYC 9R45).", "r²SCAN single point with density of states (7 atoms, 98 k-points, 784-point k-mesh for the density of states): 15 s on 4 vCPUs (Intel Xeon Platinum 8488C).", "r²SCAN+SOC single point with density of states (7 atoms, 98 k-points, 784-point k-mesh for the density of states): 33 s on 4 vCPUs (Intel Xeon 6975P-C).", "Together these used 10 vCPU-minutes."]}}